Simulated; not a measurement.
{"formula": "Y3NiIr2In3", "space_group": "P-62m", "property": "dilute substitutional solute", "of": {"solute": "Si"}, "method": {"name": "r²SCAN supercell, relaxed in a fixed cell and corrected for its strain", "program": "dft", "known_error": "In pure non-magnetic metals, plain r²SCAN missed 22 measured heats of solution by 0.13 eV on average and up to 0.5, 32 changes of volume by 0.6 Å³ and up to 3.8, with transition metals' the worst, and 18 bindings with a vacancy by 0.07 eV and up to 0.2, and all three heats at saturation were 0.3 to 0.7 eV too high; no compound was checked."}, "notes": ["One atom of Si took the place of one of In or Ir or Ni or Y in a supercell of 54 atoms that repeats every 10.7 Å, and the atoms were relaxed in the fixed cell. Each of four unlike sites was calculated.", "The values leave out spin–orbit coupling."], "values": {"replaces": "In", "heat_of_solution_from_its_element_eV": -1.07, "chemical_potential_of_the_replaced_atom_for_that_heat_from_its_element_eV": -0.73, "heat_of_solution_at_saturation_eV": 0.63, "change_of_volume_Å3_per_solute_atom": -8.4}, "structure": {"cell": {"a": 7.486, "c": 3.829}, "sites": [["Y", "3f", 0.4121, 0, 0], ["Ni", "1a", 0, 0, 0], ["Ir", "2d", "1/3", "2/3", 0.5], ["In", "3g", 0.7529, 0, 0.5]], "relaxed_in": "r²SCAN", "starting_structure": "a calculated one from the Open Quantum Materials Database"}, "ground_state": {"method": "r²SCAN", "program": "dft", "energy_above_hull_meV_per_atom": 0, "magnetic_order": "none"}, "notes_on_the_results": {"notes": ["Its heat of solution on In is −1.07 eV, counted from Si (space group Fd-3m), so dissolving it gives off heat. That is for the growth of the host that favours the solute most, with a chemical potential, counted from the element at 0 K, of −0.73 eV for In, in equilibrium with solid YNiIr from Alexandria, solid Y₂Ni₂In from the Materials Project and solid Y₄Ir₃ from Alexandria. The heat would be −0.86 eV on Ir, 0.00 eV on Ni and 0.95 eV on Y, in the growth that favours each. So those differences needn't be site preferences. The Si prefers the site of In to that of Ir by 0.31 eV where the host is grown poorest in In, the site of In to that of Ir by 0.16 eV where it is poorest in Ir, the site of In to that of Ir by 0.24 eV where it is poorest in Ni, and the site of In to that of Ir by 0.25 eV where it is poorest in Y. At saturation the heat on In is 0.63 eV, with chemical potentials, counted from the elements at 0 K, of −1.47 eV for Si and −0.50 eV for In, in equilibrium with solid Y₃Ni₂In₄ (structure by analogy), solid YNi₄Si from the Materials Project, solid Y₄Ir₄Si₃ (structure by analogy) and solid Y₃IrIn₅ from Alexandria. That heat depends on how stable solid Y₃Ni₂In₄, solid Y₄Ir₄Si₃ and solid Y₃IrIn₅ really are, for which only a predicted structure was used. The higher the heat at saturation, the less dissolves.", "With the Si on In, relaxing moves the nearest atoms: 2 Ni by 0.44 Å inwards; 2 Ir by 0.15 Å inwards; 2 Y by under 0.01 Å on average. The Si ends 0.20 Å off the site, and as nearest neighbours has 2 Ni at 2.36 Å, 2 Ir at 2.60 Å and 2 Y at 3.02 to 3.05 Å. By the cell's stress and the host's bulk modulus, each atom of Si would shrink the crystal by 8.4 Å³, or 41% of a mean atom's volume. For the fixed cell's strain, 0.01 eV has been taken off its energy there. This state has no moments, and no run started with one on the solute.", "On Ir the Si would change the volume by +3.4 Å³, and has 3 In at 2.86 Å and 6 Y at 3.03 Å. On Ni it would change the volume by +6.8 Å³, and has 6 In at 2.79 Å and 3 Y at 3.05 Å. On Y it would change the volume by −11.7 Å³, and has 4 Ir at 2.54 Å, 1 Ni at 2.60 Å and 6 In at 3.21 to 3.37 Å.", "No site between the atoms was calculated. Each cell was relaxed again after the Si had been pushed 0.3 Å off its place, so that no symmetry could hold it. That gained no more than 0.02 eV. A lower form may still have been missed. Zero-point motion and the entropy of vibrations are left out."]}, "run_times": {"this_property": ["Choice of a supercell: 2 s on 16 vCPUs (AMD EPYC).", "r²SCAN single point, 11 runs: from 35 s (9 atoms, 1,050 k-points) to 7.1 min (54 atoms, 175 k-points) on 16 vCPUs, summing to 29 min.", "r²SCAN relaxation in a fixed cell, 12 runs (54 atoms, 3×3×3 k-mesh): from 57 s (5 steps) to 3.8 min (6 steps) on 16 vCPUs, summing to 23 min.", "Together these used 14 vCPU-hours.", "Its runs, timed or not, include those on the perfect crystal, but not any shared ones behind its elements' energies and its competing phases."]}}